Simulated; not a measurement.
{"fragment": "cyclo[C(CHCH2)CHCHCHCHCH]", "formula": "C8H8", "face": "Mo(111)", "about": "Part of a network of reactions for the thermal atomic layer deposition of Mo on itself. The slab was cut from the crystal at rev-vdW-DF2's lattice (a = 3.149 Å), and is 9.7 Å thick, with its lowest 50% of atoms held. In rev-vdW-DF2 its surface energy is 8% above that of the lowest face that was tried, (110). In rev-vdW-DF2's tests of this slab with Cl, CO and an adatom, a finer k-mesh than the energies' moved an energy of adsorption by up to 0.03 eV (1.5%), a wider cell (where the site was the same) by 0.010 eV (0.6%), and more held layers by 0.06 eV (3.7%), where the percentages are of those energies' mean size.", "method": "Plane-wave PAW DFT. rev-vdW-DF2 made the structures and vibrations, from starts that learned potentials proposed, and r²SCAN+rVV10, optB88-vdW and RPBE are single points on those structures. optB88-vdW is close kin to rev-vdW-DF2, so their agreement shows little, and RPBE has no dispersion, so it binds large fragments too weakly. A star marks what is adsorbed. Each fragment is alone in its cell on a clean face, where a film that grows is crowded and rough. Energies are electronic, with no zero-point energy unless they say so. The slab is Mo84, with its lowest 42 atoms held, in a cell of 1.20 nm² by 25 Å, with a dipole correction. Its k-mesh is 2×2 shifted for structures and 3×3 shifted for energies, which are extrapolated from a Gaussian smearing of 0.2 eV. Each energy had a search for lower electronic states. rev-vdW-DF2's also tested for a magnet, and the other methods have spin only where it found one. Free molecules and solids were relaxed in rev-vdW-DF2 too, in cells and meshes of their own, and each method has one cutoff for them and the slab. Atoms count as bonded within 1.22 times the sum of their covalent radii plus 0.1 Å, and hollows of different stacking aren't told apart. Wavenumbers are with the slab held still, so by the reduced mass the stretch of a bond to one of its atoms is too low, by up to about half where that atom is much the lighter.", "search": "The learned potential PET-MAD relaxed 112 starts, which were made by docking it at random sites. It then tried 96 changes to the lowest. Another learned potential relaxed 144 more starts. DFT relaxed 5 of the proposed structures.", "known_errors": ["Against 9 binding energies of H, O and small molecules on Ru, Rh and Ir, derived from measurements, the mean absolute error was 0.33 eV (29% of the mean size) in rev-vdW-DF2, 0.49 (43%) in r²SCAN+rVV10, 0.33 (29%) in optB88-vdW and 0.29 (25%) in RPBE. In rev-vdW-DF2, all of them were too strong. RPBE's error is mostly that of NH₃ and two alkanes, which it binds too weakly or not at all. In rev-vdW-DF2, 7 differences between them of over 0.2 eV (0.61 on average) were 25% off, and 100% had the right sign. So rev-vdW-DF2 missed our pass mark (0.2 eV and 25%, with differences under 50% off and 85% right in sign). Trends between faces are barely tested. No measured case had a halogen, a precursor or a large ligand, or was on Mo or a compound.", "A random 75 early fragments were searched again, about three times as hard and from another seed. In rev-vdW-DF2 that found a state over 0.1 eV lower (3% of a mean formation energy) in 6 of them, by at most 0.8 eV. The larger ones among them had had about 50 to 65 starts on PET-MAD, where later ones have 112."], "first_starts_that_became_something_else_on_PET-MAD": {"cyclo[C(CHCH2)CCHCHCHCH]* + H*": 9, "cyclo[C(CHCH2)CHCCHCHCH]* + H*": 3, "cyclo[C(CHCH2)CHCHCCHCH]* + H*": 2}, "adsorption_energy_eV": {"reaction": "cyclo[C(CHCH2)CHCHCHCHCH](g) → cyclo[C(CHCH2)CHCHCHCHCH]*", "rev-vdW-DF2": -3.16, "r²SCAN+rVV10": -3.64, "optB88-vdW": -2.96, "RPBE": -1.12, "range": "2.52 eV, 93% of their mean size (0.68 eV without RPBE)", "signs": "agree"}, "formation_energy_eV": {"reaction": "8 CH4(g) → cyclo[C(CHCH2)CHCHCHCHCH]* + 12 H2(g)", "rev-vdW-DF2": 5.74, "r²SCAN+rVV10": 6.49, "optB88-vdW": 5.82, "RPBE": 8.69, "range": "2.95 eV, 44% of their mean size (0.75 eV without RPBE)", "signs": "agree"}, "desorption": {"about": "Whole, by detailed balance with an ideal gas, assuming that every collision sticks with no barrier, on 15 sites a nm². It may react sooner. The adsorbate's atoms vibrate harmonically on a rigid slab, with imaginary modes and those under 50 cm⁻¹ raised to that, which understates the entropy of what is loosely bound.", "°C": [200, 300, 400], "rev-vdW-DF2_zero_point_change_on_adsorbing_eV": -0.15, "free_energy_of_adsorption_at_10_Pa_eV": {"rev-vdW-DF2": [-1.81, -1.5, -1.2], "r²SCAN+rVV10": [-2.28, -1.98, -1.67], "optB88-vdW": [-1.61, -1.3, -1.0], "RPBE": [0.23, 0.54, 0.84]}, "log10_rate_constant_per_s": {"rev-vdW-DF2": [-15.4, -9.3, -5.2], "r²SCAN+rVV10": [-20.4, -13.5, -8.7], "optB88-vdW": [-13.2, -7.6, -3.7], "RPBE": [6.3, 8.6, 10.1], "range": [26.7, 22.1, 18.8], "range_without_RPBE": [7.2, 5.9, 5.0]}}, "in_rev-vdW-DF2": {"bonded": "C to 2 Mo (×3); C to 1 Mo (×4)", "bonds_to_the_slab_Å": {"C1–Mo(s)": [2.34, 2.38], "C4–Mo(s)": [2.36, 2.49], "C6–Mo(s)": [2.48], "C7–Mo(s)": [2.29], "C11–Mo(s)": [2.2], "C13–Mo(s)": [2.46, 2.67], "C15–Mo(s)": [2.31]}, "own_bonds_Å": {"C1–C4": 1.47, "C4–C6": 1.43, "C6–C7": 1.47, "C7–C9": 1.47, "C9–C11": 1.43, "C11–C13": 1.44, "C6–C15": 1.45, "C13–C15": 1.47}, "bader_charge_e": -1.47, "bader_charges_e": {"C1": -0.34, "C4": -0.24, "C6": -0.06, "C7": -0.22, "C9": -0.14, "C11": -0.2, "C13": -0.2, "C15": -0.23}, "work_function_eV": {"clean": 4.27, "with_it": 3.75}, "d_band_centre_of_the_bonded_atoms_when_clean_eV": -0.13, "largest_move_of_a_slab_atom_Å": 0.15, "wavenumbers_cm-1": "68 129 164 183 226 234 293 341 389 414 452 510 527 552 568 609 662 676 703 715 766 787 821 896 938 956 969 1055 1070 1087 1117 1164 1224 1296 1309 1330 1352 1368 1387 1414 2702 2863 2875 2950 2991 3009 3055 3074", "poses_and_their_eV_above_it_on_the_structures_mesh": [["C to 2 Mo (×3); C to 1 Mo (×5)", -0.01], ["C to 2 Mo (×3); C to 1 Mo (×4)", 0.0], ["C to 2 Mo (×2); C to 1 Mo (×6)", 0.12], ["C to 1 Mo (×7); C to 2 Mo", 0.12], ["C to 2 Mo (×3); C to 1 Mo (×5)", 0.13]], "structure_Å": "C1 0.00 0.00 1.62; H2 0.65 -0.72 2.14; H3 0.23 1.03 2.00; C4 -1.45 -0.23 1.72; H5 -2.06 0.65 1.99; C6 -2.06 -1.52 1.85; C7 -1.23 -2.73 1.85; H8 -0.35 -2.64 2.52; C9 -1.94 -4.01 2.00; H10 -1.37 -4.86 2.38; C11 -3.35 -4.06 2.18; H12 -3.80 -4.93 2.67; C13 -4.17 -2.90 1.89; H14 -5.19 -2.92 2.29; C15 -3.50 -1.59 1.83; H16 -4.04 -0.76 2.31; Mo(s) -0.55 -0.61 -0.57; Mo(s) 1.18 1.34 0.05; Mo(s) -3.10 -0.18 0.05; Mo(s) 0.17 -3.12 0.07; Mo(s) -3.87 -4.56 0.10; Mo(s) -4.74 -2.14 -0.61"}, "run_times": ["a search for a fragment's poses with the learned potential PET-MAD (100 atoms): 574 s on 16 vCPUs (AMD EPYC).", "relaxations with a learned potential, and not DFT (100 atoms): 23 s on one shared H100.", "rev-vdW-DF2 relaxation of a slab, 6 runs (84 to 100 atoms): 71 to 457 s each on 16 vCPUs (AMD EPYC, Intel Xeon).", "rev-vdW-DF2 single point on a slab, with a search for lower electronic states, 4 runs (84 to 100 atoms): 55 to 929 s each on 16 vCPUs (AMD EPYC, Intel Xeon).", "r²SCAN+rVV10 single point on a slab, with a search for lower electronic states, 2 runs (84 to 100 atoms): 183 to 269 s each on 16 vCPUs (AMD EPYC, Intel Xeon).", "optB88-vdW single point on a slab, with a search for lower electronic states, 2 runs (84 to 100 atoms): 81 to 82 s each on 16 vCPUs (AMD EPYC, Intel Xeon).", "RPBE single point on a slab, with a search for lower electronic states, 2 runs (84 to 100 atoms): 95 to 168 s each on 16 vCPUs (AMD EPYC, Intel Xeon).", "rev-vdW-DF2 force constants of an adsorbate by finite differences in the DFT code, 3 runs (100 atoms): 712 to 788 s each on 16 vCPUs (AMD EPYC)."]}